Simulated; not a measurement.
{"formula": "Rb", "space_group": "Im-3m", "property": "optical response and colour of a metal", "method": {"name": "r²SCAN", "program": "dft", "known_error": "In our tests on 21 metals, its reflectance near 633 nm missed the measured one by 4 percentage points in the median, but by 19 to 28 in copper, TiN and AuAl₂, and in an earlier test by 38 in VN."}, "notes": ["The spectrum is that of independent particles, without local fields or spin–orbit coupling. The free electrons' damping isn't calculated, but taken as 0.1 eV. The transitions between bands are smeared by 0.1 eV, and their lifetimes, which would smooth peaks and dips, are left out.", "A reflectance is a flat surface's at normal incidence, and the colour is that of its mirror reflection in daylight. They and ε are means over polarisations. The film is free-standing and has that mean ε, and the sunlight is AM1.5G. The sphere is far smaller than the wavelength, and a value for a range is a mean over photon energy.", "The lowest plasmon is taken as the first energy at which ε₁ rises through zero with an ε₂ under 2, or under 5 if that zero is sharp. The strongest peak of energy loss can lie far higher."], "caution": "The crystal's structure or ground state is in some doubt; see the notes after the results.", "structure": {"cell": {"a": 5.744}, "sites": [["Rb", "2a", 0, 0, 0]], "relaxed_in": "r²SCAN", "starting_structure": "a measured one from the Crystallography Open Database"}, "values": {"unscreened_plasma_energy_of_free_electrons_eV": 3.82, "lowest_plasmon_eV": 3.34, "interband_onset_eV": 18.0, "width_of_clear_window_above_plasmon_eV": 14.67, "reflectance_percent": {"450 nm": 75, "550 nm": 83, "633 nm": 85, "650 nm": 85}, "permittivity_at_633_nm": {"ε1": -2.5, "ε2": 0.45}, "interband_ε2": {"0.5 eV": 0.0, "0.75 eV": 0.02, "1 eV": 0.12, "1.25 eV": 0.26, "1.5 eV": 0.31, "2 eV": 0.24, "3 eV": 0.1, "5 eV": 0.14}, "plasmonic_quality_−ε1/ε2_at_633_nm": 5.5, "colour_CIELAB": {"L*": 93, "a*": -1, "b*": 6, "C*": 6}, "sunlight_absorbed_by_an_opaque_piece_percent": 16, "daylight_through_a_10_nm_film_percent": 94, "absorption_of_a_small_sphere_in_water_um2_per_um3": {"400 to 700 nm": 36, "700 to 1350 nm": 66}, "mean_interband_ε2_from_800_to_2500_nm": 0.15}, "measured": ["Measured: plasma energy 3.65 eV (from optical plasma edge, core polarisation neglected)."], "ground_state": {"method": "r²SCAN", "program": "dft", "energy_above_hull_meV_per_atom": 0, "magnetic_order": "none"}, "notes_on_the_results": {"notes": ["With the transitions between bands, the lowest plasmon lies at 3.34 eV, where the mean ε₁ rises through zero and ε₂, with the free electrons' part, is 0.13.", "Up to 8 eV, the mean ε₂ of the transitions between bands has local peaks of 0.31 at 1.6 eV and 0.26 at 6.8 eV. It first reaches 1 at 18.00 eV. It stays under 1 from the plasmon up to 18.00 eV, which is a clear window of 14.67 eV.", "Between 0.5 and 5 eV, a small sphere of it in water absorbs with its most prominent peak at 1.73 eV, where its cross-section for each volume is 314 μm² per μm³ and ε is −3.5 + 0.59i. The sphere's plasmon needs ε₁ near −3.5 and a small ε₂.", "The remaining notes are on the crystal's structure and ground state.", "Its volume ends 7% larger than in the measured structure from which it began, which is beyond the usual error."]}, "run_times": {"this_property": ["r²SCAN single point with independent-particle optics (1 atom, 9×9×9 k-mesh, 25 empty bands): 10 s on 4 vCPUs (AMD EPYC)."]}}